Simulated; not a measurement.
{"formula": "KClF4", "space_group": "I4/mcm", "property": "band gap", "method": {"name": "HSE06, without phonons or spin–orbit coupling, but for the values that name the coupling", "program": "dft"}, "notes": ["HSE06's band edges were sought on its k-mesh, at points where the ground state's bands lie at or near their edges, and where its own levels pointed to a narrower gap. So a place that symmetry doesn't fix is usually taken from those bands, and is only rough.", "Coordinates of k are in the reciprocal axes of the conventional cell."], "structure": {"cell": {"a": 6.096, "c": 10.756}, "sites": [["K", "4a", 0, 0, 0.25], ["Cl", "4d", 0, 0.5, 0], ["F", "16l", 0.1493, 0.6493, 0.1192]], "relaxed_in": "r²SCAN", "starting_structure": "a calculated one, made by putting other elements into a structure from the Materials Project or the Crystallography Open Database and relaxing it with the learned potential PET-OMat"}, "values": {"band_gap_eV": 5.51, "gap_type": "indirect", "valence_top_at": "near k = (0.3, 0, 0)", "conduction_bottom_at": "zone-boundary point k = (0, 0, 1)", "least_direct_gap_eV": 5.56, "least_direct_gap_at": "zone-boundary point k = (0, 0, 1)", "band_gap_with_spin_orbit_eV": 5.51}, "ground_state": {"method": "r²SCAN", "program": "dft", "energy_above_hull_meV_per_atom": 0, "band_gap_eV": 4.01, "magnetic_order": "none"}, "notes_on_the_results": {"notes": ["Spin–orbit coupling doesn't change the gap in r²SCAN on this structure, and so is taken not to change HSE06's."], "on_the_method": {"known_error": "In our tests on ten ionic halides to which it gave 4 to 6 eV, HSE06 was 1.1 to 2.6 eV narrower than the measured band gap."}}, "run_times": {"this_property": ["HSE06 single point with band energies (12 atoms, 3×3×3 k-mesh, bands at 6 k-points): 11 s on 16 vCPUs (Intel Xeon).", "r²SCAN+SOC single point with band energies (12 atoms, 75 k-points, with a search for the band edges over many further k-points): 14 s on 16 vCPUs (Intel Xeon).", "Together these used 6.7 vCPU-minutes.", "Of these, the runs added for a study of the band edges with spin–orbit coupling (methods run: r²SCAN+SOC) used 3.7 vCPU-minutes.", "A calculation may also rest on runs that weren't added for it."]}}